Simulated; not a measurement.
{"formula": "Ag2HgSiO4", "space_group": "Fmm2", "property": "Seebeck coefficient against doping and temperature", "of": {"carriers": "holes"}, "method": {"name": "Boltzmann equation at a constant relaxation time, on r²SCAN's bands with spin–orbit coupling", "program": "The DFT code and BoltzTraP2 26.3.1", "known_error": "In our tests on six undoped semimetals at 300 K, it had the wrong sign in four, and missed the measured coefficients by 9 to 177 μV/K. In later tests with the DFT code on ScAs and WSi₂, whose bands overlap by over 1 eV, it had the right signs, and missed their small coefficients by up to 7 μV/K. In our tests on 18 doped crystals with gaps under 1 eV in r²SCAN, it missed 76 measured coefficients by 24 μV/K in the median, and nine in ten by under 100."}, "notes": ["BoltzTraP2 interpolated the bands from 193 k-points that symmetry leaves distinct, and misses further points near the edges by about 2 meV.", "The undoped values hang on the gap, and the coefficient above all on the assumption that electrons and holes have the same relaxation time.", "Each mass is that of one parabolic band with as many holes and the same conductivity or Seebeck coefficient. Those are of the holes alone, and count the undoped crystal's own among them.", "The values without an axis are for grains of all orientations side by side.", "While one sign of carrier conducts, the coefficient depends on how the relaxation time changes with energy, and not on its length. The second set of values has scattering in proportion to the density of states, which in doped crystals missed measurements by more, nearly always falling short, and sometimes had the wrong sign.", "Doping only moves the Fermi level in the static crystal's bands, which is crude at 10²¹ per cm³. Phonon drag and polarons are left out, and whether the crystal can be so doped or so heated isn't calculated.", "The remaining notes are on the crystal's structure and ground state.", "r²SCAN puts Cu's and Ag's filled d levels too high, so such a compound's gap is typically 0.8 to 1.5 eV too narrow, and can close."], "caution": "Some of these results are doubtful; see the notes after them.", "structure": {"cell": {"a": 6.554, "b": 6.69, "c": 10.486}, "sites": [["Ag", "8b", 0.25, 0.25, 0], ["Hg", "4a", 0, 0, 0.2172], ["Si", "4a", 0, 0, 0.7628], ["O", "8c", 0, 0.1924, 0.6644], ["O", "8d", 0.2049, 0, 0.8502]], "relaxed_in": "r²SCAN", "starting_structure": "a calculated one from the Alexandria database"}, "values": {"net_doping_per_cm3": [1e+18, 1e+19, 1e+20, 1e+21], "seebeck_coefficient_microvolt_per_K": {"300 K": [-83, -19, 231, 116], "600 K": [-84, -77, 25, 166], "900 K": [-90, -88, -62, 137]}, "seebeck_coefficient_with_scattering_by_density_of_states_microvolt_per_K": {"300 K": [-129, -152, -167, 23], "600 K": [-97, -101, -136, -157], "900 K": [-86, -87, -104, -176]}, "seebeck_coefficient_by_axis_microvolt_per_K": {"a": {"300 K": [-57, 20, 243, 123], "600 K": [-63, -53, 71, 175], "900 K": [-74, -71, -32, 156]}, "b": {"300 K": [-91, -34, 234, 124], "600 K": [-84, -77, 24, 174], "900 K": [-87, -85, -58, 144]}, "c": {"300 K": [-93, -36, 203, 76], "600 K": [-108, -105, -36, 122], "900 K": [-114, -114, -104, 73]}}, "conductivity_over_relaxation_time_1e18_per_ohm_m_s": {"300 K": [0.82, 0.69, 1.4, 11], "600 K": [3.4, 3.3, 2.6, 8.0], "900 K": [7.0, 6.9, 5.7, 7.2]}, "conductivity_over_relaxation_time_by_axis_1e18_per_ohm_m_s": {"a": {"300 K": [0.66, 0.57, 1.4, 11], "600 K": [2.7, 2.6, 2.3, 8.5], "900 K": [5.5, 5.4, 4.7, 7.3]}, "b": {"300 K": [1.2, 1.0, 1.9, 15], "600 K": [5.2, 4.9, 3.9, 12], "900 K": [10, 10, 8.6, 11]}, "c": {"300 K": [0.57, 0.47, 0.9, 5.5], "600 K": [2.4, 2.3, 1.7, 3.5], "900 K": [5.1, 4.9, 3.9, 3.3]}}, "undoped_seebeck_coefficient_microvolt_per_K": {"300 K": -88, "600 K": -85, "900 K": -90}, "undoped_seebeck_coefficient_with_scattering_by_density_of_states_microvolt_per_K": {"300 K": -126, "600 K": -96, "900 K": -85}, "undoped_seebeck_coefficient_by_axis_microvolt_per_K": {"a": {"300 K": -64, "600 K": -64, "900 K": -74}, "b": {"300 K": -96, "600 K": -85, "900 K": -87}, "c": {"300 K": -98, "600 K": -108, "900 K": -114}}, "undoped_conductivity_over_relaxation_time_1e18_per_ohm_m_s": {"300 K": 0.85, "600 K": 3.4, "900 K": 7.0}, "undoped_conductivity_over_relaxation_time_by_axis_1e18_per_ohm_m_s": {"a": {"300 K": 0.67, "600 K": 2.7, "900 K": 5.5}, "b": {"300 K": 1.3, "600 K": 5.2, "900 K": 11}, "c": {"300 K": 0.59, "600 K": 2.4, "900 K": 5.1}}, "undoped_carriers_of_each_sign_per_cm3": {"300 K": 8.2e+18, "600 K": 3.9e+19, "900 K": 9.1e+19}, "fermi_level_below_the_valence_band_top_eV": {"300 K": [-0.07, -0.06, -0.01, 0.08], "600 K": [-0.14, -0.14, -0.09, 0.04], "900 K": [-0.22, -0.21, -0.17, -0.02]}, "conductivity_mass_in_electron_masses": {"300 K": [2.1, 2.1, 2.2, 2.7], "600 K": [3.2, 3.2, 3.2, 3.6], "900 K": [4.4, 4.4, 4.4, 4.8]}, "seebeck_mass_in_electron_masses": {"300 K": [3.7, 3.7, 3.8, 4.3], "600 K": [4.1, 4.1, 4.1, 4.1], "900 K": [3.9, 3.9, 3.9, 3.8]}, "highest_power_factor_over_relaxation_time_1e10_W_per_m_K2_s": {"300 K": 14, "600 K": 22, "900 K": 14}, "doping_at_that_power_factor_per_cm3": {"300 K": 7e+20, "600 K": 1e+21, "900 K": 1e+21}, "seebeck_coefficient_at_that_power_factor_microvolt_per_K": {"300 K": 135, "600 K": 166, "900 K": 137}, "gap_of_these_bands_eV": 0.04}, "ground_state": {"method": "r²SCAN", "program": "dft", "energy_above_hull_meV_per_atom": 81, "magnetic_order": "none"}, "notes_on_the_results": {"notes": ["The undoped crystal's own electrons and holes change the coefficient by 10 μV/K or more up to 10²⁰ per cm³ at 300 K, up to 10²¹ at 600 K and up to 10²¹ at 900 K, and the second set's often at heavier doping and lower temperature too. Those values, of which some even have their sign reversed, hang on the gap, and on giving electrons and holes the same relaxation time. r²SCAN usually makes a gap too narrow. HSE06 gives these bands a gap of 1.09 eV.", "The bands have a gap of 0.04 eV, against a gap of 0.09 eV without spin–orbit coupling. A narrow gap or an overlap can change much with the method, and these results with it.", "Within 0.3 eV of their top, the valence bands have maxima at a point near k = (0.57, 0.5, 0) (4 valleys, in one spin–orbit branch), at the zone-boundary point k = (1, 0, 0) (one valley, 0.05 eV lower), at a point near k = (0.58, 0.49, 0.01) (4 valleys, in one spin–orbit branch, 0.12 eV lower) and at a point near k = (0.64, 0.31, 0.14) (4 valleys, in one spin–orbit branch, 0.29 eV lower). Here k is in the reciprocal axes of the conventional cell. Valleys with a barrier of under 15 meV between them count as one. Where the coupling parts the spins, a valley that is named for a point may lie beside it.", "The highest power factor is sought among the dopings of 10¹⁷ to 10²¹ per cm³ that give the coefficient the carriers' own sign, and leave the Fermi level within 0.5 eV of the gap. At 600 and 900 K it is still rising at one of those limits.", "The remaining notes are on the crystal's structure and ground state.", "Spin–orbit coupling takes the ground state's density of states at the Fermi level from 0.00 to 0.03 per eV per atom."]}, "run_times": {"this_property": ["r²SCAN+SOC single point with band energies, 2 runs (8 atoms, 480 k-points): 38 s (bands at 31 k-points) and 45 s (bands at 71 k-points) on 4 vCPUs (AMD EPYC 9R45).", "r²SCAN+SOC single point with band energies (8 atoms, 480 k-points, bands at 131 k-points): 43 s on 16 vCPUs (Intel Xeon).", "BoltzTraP2, band interpolation and Boltzmann transport (8 atoms, 12 bands, 193 irreducible k-points): 10 s on 4 vCPUs (Intel Xeon).", "BoltzTraP2, band interpolation and search for valleys (8 atoms, 12 bands, 193 irreducible k-points): 3 s on 4 vCPUs (Intel Xeon).", "Together these used 18 vCPU-minutes."]}}